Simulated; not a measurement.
{"formula": "BiCu3S3", "space_group": "P2_12_12_1", "property": "the electronic and static permittivities, Born charges and optical vibrations at Γ", "method": {"name": "the dielectric response, starting from the crystal as relaxed in r²SCAN+D4", "program": "our DFT code", "run_in": "r²SCAN+D4", "as_run": ["Our DFT code calculated the response to a field by perturbation theory in r²SCAN, and the vibrations at Γ from displacements in r²SCAN+D4, for the relaxed crystal."], "by_quantity": ["birefringence: r²SCAN, of the electrons alone, at long wavelengths; in size", "electronic permittivity: r²SCAN", "refractive index: r²SCAN, of the electrons alone, at long wavelengths"], "in_general": "Perturbation theory gives the electronic permittivity and, except in most magnets, the Born charges. Where it can't take the ground state's functional, another stands in. Harmonic vibrations give the ions' part. Against measurements, r²SCAN's electronic permittivity was typically 5% off (HSE06's 2%), at worst 31% high or 66% low, and the top frequency 3%. Across 120 crystals, r²SCAN's static permittivity was typically 4% off below 20, and 21% above. Our DFT code gives the electrons' response and force constants. A repeat uses VASP. Our own scripts take slopes where runs give only forces or Berry phases, impose symmetry and sum rules, find the modes, and apply Gonze and Lee's formulas."}, "notes": ["Our DFT code calculated the response to a field by perturbation theory in r²SCAN, and the vibrations at Γ from displacements in r²SCAN+D4, for the relaxed crystal."], "caution": "Some of these results are doubtful; see the notes after them.", "values": {"electronic_permittivity": "10.89 (in r²SCAN)", "static_permittivity": 15.4, "refractive_index": "3.3 (in r²SCAN)", "birefringence": "0.158 (in r²SCAN)", "lowest_optical_vibration_at_Γ_in_cm⁻¹": 30, "highest_vibration_at_Γ_without_the_longitudinal_shift_in_cm⁻¹": 356, "highest_vibration_at_Γ_with_the_longitudinal_shift_in_cm⁻¹": 356}, "structure": {"cell": {"a": 6.631, "b": 7.521, "c": 10.488}, "sites": [["Bi", "4a", 0.1257, 0.1833, 0.26], ["Cu", "4a", 0.0268, 0.5515, 0.5436], ["Cu", "4a", 0.0611, 0.1859, 0.5987], ["Cu", "4a", 0.1263, 0.3643, 0.9152], ["S", "4a", 0.0927, 0.8081, 0.4267], ["S", "4a", 0.1036, 0.8215, 0.0649], ["S", "4a", 0.1184, 0.5527, 0.7487]], "relaxed_in": "r²SCAN+D4", "starting_structure": "a measured one from the Crystallography Open Database"}, "notes_on_the_results": {"notes": ["Electronic permittivity ε∞, with the ions held: 10.42 along a, 10.78 along b and 11.47 along c, with a mean of 10.89. Well below the gap and above the vibrations, the mean gives a refractive index of 3.300, and the birefringence is 0.158. In r²SCAN, whose gaps are usually too narrow, the least direct gap is only 1.14 eV, and spin–orbit coupling is left out, so the index and the figures that follow from it may be far off.", "Born charges in e, as means over directions, with their range over an element's sites: Bi +3.52, Cu +0.58 to +0.65, S −1.92 to −1.72.", "Static permittivity, with the ions free and the cell held: 13.7 along a, 16.5 along b and 16.1 along c, with a mean of 15.4. Of the 4.54 that the ions add to the mean, 0.57 comes from the vibration at 221 cm⁻¹ (kinetic energy 68% S and 30% Cu). The lowest vibration that adds 0.1 or more is at 38 cm⁻¹ (82% Cu and 13% S), and adds 0.33. The polar vibrations' mean frequency, weighted by what each adds and taken over inverse squares, is 86 cm⁻¹.", "Optical vibrations at Γ, without the longitudinal shift, run from 30 to 356 cm⁻¹, and number 81. The lowest one's kinetic energy is 58% Bi, 27% Cu and 15% S, and the highest one's 83% S and 17% Cu. With the field that a long polar wave brings, the polar vibrations reach 355 cm⁻¹ at most, so the highest frequency is still the 356 of one that isn't polar."], "on_the_method": {"caveats": ["In r²SCAN, whose gaps are usually too narrow, the least direct gap is only 1.14 eV, and spin–orbit coupling is left out, so the index and the figures that follow from it may be far off."]}}, "run_times": {"this_calculation": ["Our DFT code, r²SCAN+D4 finite-difference Γ-point phonons with their ground state (28 atoms, 54 k-points): 38 min on 16 vCPUs (Intel Xeon).", "Our DFT code, r²SCAN DFPT permittivity and Born charges with their ground state (28 atoms, 54 k-points, 54-point k-mesh for the density and further k-points of its own for the field's response): 5.1 min on 16 vCPUs (AMD EPYC).", "Together these used 11 vCPU-hours."]}}